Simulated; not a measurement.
{"formula": "Pa2BrCl8", "space_group": "C2/m", "property": "band gap", "method": {"name": "HSE06, without phonons or spin–orbit coupling", "program": "dft", "known_error": "We have no test on such magnets, and in our tests on four magnetic dioxides of actinides HSE06 missed the measured gap by 0.3 eV on average."}, "notes": ["Spin–orbit coupling, which is left out, splits a partly filled f shell, and may change this gap markedly.", "Coordinates of k are in the reciprocal axes of the conventional cell.", "The remaining notes are on the crystal's structure and ground state.", "Few compounds of Pa have been made, so a missing competing phase is likelier than usual.", "A partly filled 5f shell has several states in r²SCAN, and a calculation can end in one that is up to 0.1 eV per atom above the lowest, with another gap and another ranking of the magnetic orders.", "r²SCAN puts the filled 5f levels of protactinium too high and the empty ones too low, so the real gap may be much wider than r²SCAN's, as it was by 1.5 to 2 eV in our tests of three dioxides.", "r²SCAN+rVV10 can choose the wrong magnetic order, or give one to a crystal that really has none."], "caution": "The crystal's structure or ground state is in some doubt; see the notes after the results.", "structure": {"cell": {"a": 7.406, "b": 11.39, "c": 9.039, "beta": 98.72}, "sites": [["Pa", "4i", 0.1333, 0, 0.7163], ["Br", "2a", 0, 0, 0], ["Cl", "4i", 0.2148, 0, 0.4367], ["Cl", "4i", 0.4671, 0, 0.8116], ["Cl", "8j", 0.1205, 0.22, 0.7115]], "relaxed_in": "r²SCAN+rVV10", "starting_structure": "a calculated one from the Alexandria database"}, "values": {"band_gap_eV": 0.84, "gap_type": "direct", "valence_top_at": "zone-boundary point k = (0, 1, 0.5)", "conduction_bottom_at": "zone-boundary point k = (0, 1, 0.5)", "least_direct_gap_eV": 0.84, "band_gap_with_spin_orbit_eV": null, "sizes_of_the_largest_moments_within_atomic_spheres_μB": {"Pa": 0.42}}, "ground_state": {"method": "r²SCAN+rVV10", "program": "dft", "energy_above_hull_meV_per_atom": 93, "band_gap_eV": 0.42, "band_gap_with_spin_orbit_eV": 0.33, "magnetic_order": "ferromagnetic", "kind_of_order_is_decided_in_this_method": false}, "notes_on_the_results": {"notes": ["Both edges belong to the majority spin.", "The conduction bands are as low at the zone-boundary point k = (0.5, 0.5, −0.5), to within 0.01 eV.", "HSE06 with spin–orbit coupling isn't set up here for magnets. The change that the coupling makes in r²SCAN+rVV10 would leave a gap of 0.75 eV, but what it does to this partly filled shell there needn't hold in HSE06.", "The remaining notes are on the crystal's structure and ground state.", "The crystal's relaxation moved far from the starting structure.", "The ground state's moments on protactinium are the spins alone, without the orbital moments that spin–orbit coupling brings. The real moments on protactinium, and their order, may be quite different, or they may vanish.", "The magnetic order is undecided, since the lowest states are too close to rank with confidence."]}, "run_times": {"this_property": ["HSE06 single point with band energies (11 atoms, 18 k-points, bands at 5 k-points, spin-polarised): 2.4 min on 16 vCPUs (Intel Xeon).", "PBEsol+U single point (11 atoms, 8 k-points, spin-polarised): 15 s on 4 vCPUs (Intel Xeon).", "HSE06 single point (11 atoms, 18 k-points, spin-polarised): 2.0 min on 16 vCPUs (Intel Xeon).", "Together these used 71 vCPU-minutes."]}}